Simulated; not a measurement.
{"material": "amorphous Sb₅₁S₄₉", "family": "infrared chalcogenide glasses", "design": {"base": "Sb", "second": "S", "second_percent": 49, "third": null, "third_percent": 0, "fourth": null, "fourth_percent": 0}, "nominal_atomic_percent": {"S": 49.0, "Sb": 51.0}, "method": "One cell of this glass, which learned potentials quenched from the melt and DFT then relaxed. One cell's values scatter about the glass's. The melts were cooled under a load, which was chosen to bring six trial glasses near their measured densities. So fast a quench leaves more disorder than a real glass has, and the composition may really crystallise or unmix. VASP then calculated the cells in r²SCAN+rVV10 at one k-point, without spin. A cell counts as relaxed if no force is over 0.15 eV/Å. A learned potential proposes how the ions follow a strain or a field, and directions in which it slides are pinned. That can leave one cell's modulus a fifth too high. The moduli are Voigt's averages, an upper bound. Neighbours are counted within 0.4 Å of the sum of their covalent radii but not across four-membered rings, and their means are over the atoms. The mean bond length averages each kind of bond's median. The formation energy is from the elements' crystals and molecules, whose runs had their own cutoff and k-meshes, with no correction. The electrons' responses are plain r²SCAN's. The spectrum is of independent electrons on a finer mesh, with the empty bands raised by HSE06's shift. Tauc's line is fitted where α is 100,000 to 400,000 per cm. The index is at 1550 nm, from that spectrum alone. The index leaves out the defects' absorption, below the Tauc gap or under 0.25 eV in r²SCAN. A nearly gapless cell's index can be a fifth from the others'.", "check_against_measurements": {"summary": "Against measurements on chalcogenide films and glasses, this method's mean error, and its root-mean-square error in a change, were: density 3% low and 4% (32 cases, and 1 with no value); Young's modulus 14% low and 20% (32 cases); index 7% high and 11% (18 cases); dielectric constant κ 4% high and 24% (8 cases, and 2 with no value); Tauc gap 22% low and 29% (27 cases). Over amorphous materials of all sorts, they were 1% high and 2% for 50 bond lengths, and 1% high and 13% for 53 coordination numbers. Between like materials the Tauc gap did no better than predicting no change. There were too few cases to judge dielectric constant κ. No formation energy or thermal conductivity was compared.", "properties": {"density": {"bar": "met", "least_change_taken_as_resolved": "10%"}, "Young's modulus": {"bar": "missed, with an error in a change of 20%, against a bar of 13% and 44% for predicting no change", "least_change_taken_as_resolved": "22%"}, "refractive index": {"bar": "missed, with an error in a change of 11%, against a bar of 3.5% and 22% for predicting no change", "least_change_taken_as_resolved": "13%"}, "mean bond length": {"bar": "missed, with an error in a change of 2.7% among films, against a bar of 2% and 22% for predicting no change", "least_change_taken_as_resolved": "4%"}, "mean coordination number": {"bar": "missed, with an error in a change of 13% (15% among films), against a bar of 10% and 69% for predicting no change", "least_change_taken_as_resolved": "17%"}}, "failed": {"Tauc gap, between like materials": "an error in a change of 29%, against a bar of 9% and 24% for predicting no change"}}, "atoms_in_the_cell": {"S": 50, "Sb": 52}, "density_g_per_cm3": 4.452, "youngs_modulus_gpa": 20.468, "mean_coordination": 2.588, "mean_bond_length_angstrom": 2.586, "formation_energy_ev_per_atom": -0.136, "static_dielectric_constant": 23.989, "refractive_index": 3.217, "tauc_gap_ev": 1.202, "bulk_modulus_gpa": 16.427, "shear_modulus_gpa": 7.919, "electronic_dielectric_constant": 9.877, "hse06_gap_between_levels_at_gamma_ev": 1.538, "failures": [], "structure_from_the_learned_potential": {"cubic_cell_side_angstrom": 14.272, "positions_angstrom": {"S": [[0.224, 3.513, 3.15], [13.318, 14.014, 0.046], [7.435, 11.935, 11.677], [4.1, 11.287, 8.595], [10.193, 0.997, 1.592], [10.453, 9.98, 12.675], [11.569, 2.632, 9.695], [1.709, 9.173, 10.127], [4.112, 9.712, 12.697], [9.392, 9.511, 9.22], [0.259, 7.328, 7.185], [6.388, 13.296, 6.47], [13.698, 8.318, 12.968], [5.336, 0.569, 3.626], [0.475, 0.757, 11.388], [12.389, 2.734, 5.958], [0.698, 5.837, 10.722], [1.655, 6.792, 3.852], [13.268, 9.49, 4.612], [1.654, 0.27, 2.669], [7.277, 13.299, 0.942], [4.626, 1.307, 0.484], [4.569, 11.649, 1.562], [6.479, 3.914, 3.895], [3.609, 4.455, 1.918], [1.233, 0.796, 6.002], [0.207, 11.102, 7.254], [5.757, 8.779, 9.71], [10.775, 6.0, 10.272], [13.254, 14.148, 8.342], [12.025, 10.134, 1.29], [8.247, 0.988, 10.164], [9.054, 4.393, 7.444], [8.135, 5.218, 0.876], [13.699, 3.31, 13.651], [10.103, 3.416, 12.991], [1.903, 12.305, 13.074], [3.371, 11.942, 4.989], [4.814, 0.564, 11.512], [4.525, 2.293, 6.535], [11.659, 4.91, 1.855], [5.443, 6.207, 6.877], [6.391, 5.22, 10.812], [12.89, 11.015, 10.368], [10.259, 13.59, 12.844], [1.491, 4.149, 6.321], [10.745, 7.378, 6.601], [8.724, 13.13, 4.168], [12.251, 12.94, 3.167], [1.162, 11.078, 2.088]], "Sb": [[1.124, 9.25, 5.937], [1.355, 5.271, 1.854], [11.582, 9.301, 7.992], [8.389, 6.537, 4.123], [10.891, 0.381, 8.86], [7.246, 8.761, 13.626], [0.929, 11.438, 9.634], [10.494, 1.182, 6.051], [6.468, 12.089, 4.225], [5.572, 3.525, 8.592], [2.993, 3.845, 12.405], [14.189, 5.684, 5.286], [5.474, 6.729, 0.46], [4.677, 9.009, 7.478], [12.358, 13.259, 5.798], [1.433, 0.374, 13.626], [3.017, 8.251, 0.055], [5.487, 2.556, 12.819], [14.214, 2.182, 7.601], [9.881, 11.774, 11.115], [4.294, 6.281, 11.609], [9.426, 4.207, 2.677], [2.88, 3.235, 9.576], [7.703, 7.362, 10.065], [6.707, 1.313, 1.731], [12.616, 1.476, 12.444], [9.509, 7.19, 0.251], [12.562, 0.89, 2.212], [4.33, 12.017, 13.415], [7.661, 9.943, 1.986], [12.805, 10.607, 13.112], [13.827, 8.049, 10.506], [2.624, 6.075, 9.197], [5.957, 0.754, 9.357], [3.325, 9.799, 2.464], [1.056, 12.78, 4.198], [7.854, 6.714, 7.056], [11.853, 5.024, 13.632], [9.594, 12.797, 1.844], [13.923, 9.066, 2.282], [3.948, 13.145, 7.078], [9.98, 8.517, 2.814], [11.295, 5.334, 7.896], [10.396, 11.069, 5.998], [2.169, 2.392, 4.288], [6.576, 1.844, 5.356], [7.096, 9.656, 5.969], [4.423, 5.202, 4.336], [8.217, 11.398, 7.931], [9.523, 3.837, 10.593], [7.893, 14.185, 12.541], [5.882, 7.574, 3.218]]}}, "structure_relaxed_by_dft": {"cubic_cell_side_angstrom": 14.357, "positions_angstrom": {"S": [[0.17, 3.5, 3.233], [13.395, 14.051, 0.171], [7.551, 11.992, 11.624], [4.032, 11.515, 8.765], [10.319, 1.102, 1.686], [10.553, 10.09, 12.822], [11.894, 2.625, 9.994], [1.785, 9.068, 10.335], [4.247, 10.034, 12.647], [9.367, 9.65, 9.391], [0.065, 7.366, 7.222], [6.325, 13.298, 6.447], [13.679, 8.276, 13.043], [5.425, 0.524, 3.602], [0.33, 0.629, 11.506], [12.447, 2.692, 6.153], [0.647, 5.752, 10.834], [1.618, 6.779, 3.92], [13.512, 9.791, 4.703], [1.733, 0.228, 2.681], [7.395, 13.283, 1.073], [4.693, 1.332, 0.394], [4.673, 11.578, 1.622], [6.484, 3.963, 3.88], [3.511, 4.376, 1.913], [1.04, 0.737, 5.904], [0.296, 11.052, 7.47], [5.655, 8.812, 9.921], [10.918, 6.037, 10.393], [13.523, 14.148, 8.474], [12.099, 10.234, 1.415], [8.489, 1.019, 10.289], [9.387, 4.118, 7.846], [8.144, 5.344, 0.447], [13.861, 3.288, 13.752], [10.31, 3.359, 13.112], [2.012, 12.514, 13.229], [3.341, 11.846, 5.006], [4.998, 0.568, 11.4], [4.525, 2.29, 6.511], [11.694, 4.998, 1.825], [5.057, 6.517, 7.007], [6.354, 5.189, 10.792], [13.073, 11.028, 10.509], [10.319, 13.628, 12.972], [1.513, 4.138, 6.405], [10.501, 7.413, 6.773], [8.793, 13.48, 4.27], [12.343, 13.089, 3.356], [1.104, 11.245, 1.948]], "Sb": [[1.2, 9.225, 6.092], [1.267, 5.241, 1.913], [11.505, 9.298, 8.057], [8.28, 7.248, 3.864], [11.223, 0.33, 9.233], [7.222, 9.05, 13.978], [1.179, 11.383, 9.793], [10.613, 1.106, 6.467], [6.529, 12.528, 4.066], [5.663, 3.674, 8.606], [3.075, 3.815, 12.378], [14.26, 5.638, 5.364], [5.432, 6.913, 0.377], [4.454, 8.976, 7.732], [12.411, 13.212, 6.034], [1.326, 0.47, 13.739], [3.011, 8.474, 14.086], [5.588, 2.556, 12.785], [14.336, 2.118, 7.686], [9.997, 11.818, 11.162], [4.255, 6.317, 11.519], [9.306, 4.715, 2.475], [2.992, 3.15, 9.579], [7.644, 7.405, 9.985], [6.778, 1.253, 1.62], [12.571, 1.499, 12.586], [9.479, 7.225, 13.772], [12.731, 0.908, 2.289], [4.42, 12.248, 13.608], [8.217, 9.708, 2.296], [12.977, 10.635, 13.005], [13.927, 7.976, 10.58], [2.501, 5.961, 9.17], [6.212, 0.892, 9.312], [3.223, 9.783, 2.297], [1.074, 12.75, 4.137], [7.562, 6.882, 7.018], [12.012, 4.981, 13.685], [9.798, 13.055, 2.006], [14.066, 9.206, 2.409], [3.849, 13.184, 7.047], [10.636, 8.241, 1.969], [11.414, 5.422, 8.015], [10.365, 11.093, 6.059], [2.133, 2.322, 4.352], [6.585, 1.961, 5.358], [6.845, 9.631, 6.235], [4.306, 5.12, 4.277], [8.179, 11.447, 7.998], [9.688, 3.837, 10.558], [7.996, 14.227, 12.554], [5.516, 7.523, 3.22]]}}, "run_times": ["melt and quench on a learned NEP in LAMMPS, and an anneal on PET-MAD-S 1.6, 6 runs (98 to 102 atoms): 1,116 to 1,176 s each on 4 vCPUs (AMD EPYC).", "r²SCAN+rVV10 relaxation in VASP, 6 runs (98 to 102 atoms): 491 to 2,102 s each on 16 vCPUs (AMD EPYC, Intel Xeon).", "r²SCAN response to a field in VASP, 2 runs (98 to 102 atoms): 1,915 to 2,545 s each on 16 vCPUs (AMD EPYC).", "r²SCAN+rVV10 force constants in VASP, 2 runs (98 to 102 atoms): 642 to 968 s each on 16 vCPUs (AMD EPYC).", "r²SCAN+rVV10 elastic constants in VASP, 6 runs (98 to 102 atoms): 808 to 1,222 s each on 16 vCPUs (AMD EPYC).", "HSE06 levels in VASP, 4 runs (98 to 102 atoms): 150 to 200 s each on 16 vCPUs (AMD EPYC, Intel Xeon).", "r²SCAN optical spectrum in VASP, 4 runs (98 to 102 atoms): 401 to 759 s each on 16 vCPUs (AMD EPYC, Intel Xeon).", "r²SCAN response to a field in VASP, with no result, 2 runs: 6,094 to 6,152 s each on 16 vCPUs (AMD EPYC)."]}